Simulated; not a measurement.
{"formula": "Ca2RuRhSi2", "space_group": "P-4m2", "property": "plasma frequency and Fermi velocity", "method": {"name": "r²SCAN", "program": "The DFT code and BoltzTraP2 26.3.1", "known_error": "In our tests on 28 metals, its plasma frequencies missed the measured ones by 13% in the median and were mostly too high, most of all in the magnets Fe and FeSn, at 1.7 and 2.6 times the measured."}, "notes": ["BoltzTraP2 interpolated the bands from 168 irreducible k-points. The sums over the Fermi surface are at 300 K, without spin–orbit coupling. The plasma frequency is Drude's, unscreened. All electrons are taken to have one mean free path λ, which isn't calculated. Correlations that make electrons heavier are left out."], "values": {"plasma_frequency_eV": 2.86, "rms_fermi_velocity_1e5_m_per_s": 3.6, "resistivity_times_mean_free_path_1e-16_ohm_m2": 22.6, "lowest_plasma_frequency_eV": 2.22, "highest_plasma_frequency_eV": 3.13, "resistivity_times_mean_free_path_along_best_axis_1e-16_ohm_m2": 19.8, "resistivity_times_mean_free_path_along_worst_axis_1e-16_ohm_m2": 31.6}, "structure": {"cell": {"a": 4.185, "c": 6.767}, "sites": [["Ca", "2g", 0, 0.5, 0.3257], ["Ru", "1a", 0, 0, 0], ["Rh", "1b", 0.5, 0.5, 0], ["Si", "2g", 0, 0.5, 0.824]], "relaxed_in": "r²SCAN", "starting_structure": "a calculated one from the Open Quantum Materials Database"}, "ground_state": {"method": "r²SCAN", "program": "dft", "energy_above_hull_meV_per_atom": 0, "magnetic_order": "none"}, "notes_on_the_results": {"notes": ["The plasma frequency is 3.13 eV in the ab plane and 2.22 along c, with a root mean square of 2.86. On their own k-mesh, these sums have 0.48 states per eV and atom at the Fermi level.", "The resistivity times λ is 19.8 × 10⁻¹⁶ Ω m² in the ab plane and 31.6 along c, with a harmonic mean of 22.6."]}, "run_times": {"this_property": ["r²SCAN single point with band energies, 2 runs (6 atoms, 384 k-points): 15 s (bands at 75 k-points) and 15 s (bands at 168 k-points) on 4 vCPUs (AMD EPYC).", "r²SCAN single point with band energies (6 atoms, 384 k-points, bands at 320 k-points): 9 s on 16 vCPUs (AMD EPYC).", "BoltzTraP2, band interpolation and Boltzmann transport, 2 runs (6 atoms, 5 bands): 4 s (75 irreducible k-points) and 4 s (168 irreducible k-points) on 4 vCPUs (AMD EPYC).", "Together these used 4.9 vCPU-minutes."]}}